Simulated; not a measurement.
{"formula": "SiP2O7", "space_group": "Pa-3", "property": "relaxed structure and formation energy", "method": {"name": "r²SCAN", "program": "dft", "known_error": "On oxides and halides in our tests, it missed measured formation enthalpies by 0.07 eV per atom and volumes by 1% on average. Its competing phases and elements may have used any of our builds. Put on one zero, their energies agreed within 0.13 meV per atom in nine of ten, but about one magnetic run in fifty ended in another state."}, "notes": ["A learned potential took the relaxation's first steps, and DFT finished it. No distortion of lower symmetry was looked for, except any that an order of spins or orbitals brings, so the crystal may be unstable against one.", "The hull is built from a list of measured and predicted phases of these elements, in the same method. Most of those were relaxed by a learned potential and then loosely by DFT, which in a few left the potential's cell as it was.", "A label such as O1 counts that element's sites, in the structure's order.", "A real form can lie above another if it is made at high pressure or temperature. DFT can also misrank two forms, as r²SCAN puts rutile above anatase, and hcp Co above bcc.", "The gap in r²SCAN is typically 20 to 30% too narrow, by our tests."], "caution": "Some of these results are doubtful; see the notes after them.", "values": {"formation_energy_eV_per_atom": -2.469, "energy_above_hull_meV_per_atom": 39, "cohesive_energy_eV_per_atom": 5.6, "band_gap_eV": 6.68, "gap_is_direct": true, "least_direct_gap_eV": 6.68, "density_g_per_cm3": 2.99, "volume_Å3_per_atom": 11.24, "magnetic_order": "none", "dimensions_of_bonding": 3, "is_polar": false, "nearest_neighbours_Å": {"P–O": 1.5, "Si–O": 1.75}, "neighbours": {"Si": "6 O at 1.75 Å [SiO₆ octahedron]", "P": "4 O (3 at 1.50 and 1 at 1.59 Å)", "O1": "2 P at 1.59 Å (180° apart)", "O2": "1 P at 1.50 Å and 1 Si at 1.75 Å (P–O–Si 158°)"}, "lowest_mixture_of_other_formulas": [{"formula": "Si5O(PO4)6", "space_group": "R-3", "share_of_atoms": 0.72, "formation_energy_eV_per_atom": -2.603, "structure_is_from": "the Materials Project"}, {"formula": "P2O5", "space_group": "Pnma", "share_of_atoms": 0.28, "formation_energy_eV_per_atom": -2.118, "structure_is_from": "the Materials Project"}], "energy_above_that_mixture_meV_per_atom": -1}, "measured": ["Measured: density 3.232 g/cm³ (cubic high-temperature form, X-ray density, X-ray powder diffraction).", "Measured on SiP2O7 (P21/c): volume 10.88 Å³/atom (diffraction)."], "structure": {"cell": {"a": 7.66}, "sites": [["Si", "4a", 0, 0, 0], ["P", "8c", 0.3805, 0.3805, 0.3805], ["O", "4b", 0.5, 0.5, 0.5], ["O", "24d", 0.0612, 0.6943, 0.3971]], "relaxed_in": "r²SCAN", "before_relaxation": {"source": "a calculated one from the Materials Project", "space_group": "Pa-3", "cell": {"a": 7.734}, "sites": [["Si", "4a", 0, 0, 0], ["P", "8c", 0.381, 0.381, 0.381], ["O", "4b", 0.5, 0.5, 0.5], ["O", "24d", 0.0609, 0.6952, 0.3988]]}}, "notes_on_the_results": {"notes": ["Through its 6 O, Si shares corners with 6 P. Through its 4 O, P shares corners with 3 Si and 1 P (P–O–P 180°).", "The formation energy is relative to diamond Si, black P (measured enthalpies usually start from red P or else from white P, which lies higher) and O₂ molecules.", "The crystal lies 39 meV per atom above another structure of this formula, a measured one (COD 8103663) in space group P2_1/c. That structure has a formation energy of −2.508 eV per atom and 10.9 Å³ per atom, and is listed with 40 atoms in its primitive cell. On its own mesh of k-points, that structure's gap is 7.0 eV in r²SCAN.", "The relaxed crystal is itself among the listed phases, one from the Materials Project, and the Materials Project or the COD lists a sample in its space group.", "No moments survive from a start with parallel spins.", "The band gap is direct, at Γ."]}, "run_times": {"relaxation_and_ground_state": ["The learned potential PET-MAD, first guess at the structure, which DFT may not use (40 atoms): 16 s on 4 vCPUs (AMD EPYC).", "r²SCAN single point (40 atoms, 3×3×3 k-mesh, spin-polarised): 14 s on 4 vCPUs (AMD EPYC).", "r²SCAN single point (40 atoms, 5×5×5 k-mesh): 5 s on 16 vCPUs (AMD EPYC).", "r²SCAN relaxation (40 atoms, 3×3×3 k-mesh, 6 steps): 11 s on 16 vCPUs (AMD EPYC).", "r²SCAN single point with band energies (40 atoms, 3×3×3 k-mesh, bands at 15 k-points): 5 s on 16 vCPUs (AMD EPYC).", "r²SCAN single point with band energies (40 atoms, 3×3×3 k-mesh, bands at 2 k-points): 9 s on 4 vCPUs (AMD EPYC).", "Together these used 8.2 vCPU-minutes."]}}